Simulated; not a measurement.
{"material": "amorphous Ga₀.₈Ba₀.₂O₁.₄ on 4H-SiC", "family": "amorphous insulators on GaN and silicon carbide", "design": {"channel": "4H-SiC", "host": "Ga", "guest": "Ba", "share": 0.2, "nitrogen": 0}, "what": "one cell of amorphous Ga₀.₈Ba₀.₂O₁.₄", "formula": "Ba10Ga40O70", "method": "Quenched from the melt with the learned potential PET-MAD, which also gave the vibrations, and relaxed with its cell in r²SCAN (our DFT code). The gap with vibrations is from one snapshot, so its difference from the gap at rest is noisy. A gap is at Γ. It passes over one filled level for every 20 anions, and up to as many empty ones that are spread over fewer than ten atoms. The optical permittivity is from r²SCAN in VASP.", "check_against_measurements": {"summary": "Barriers for holes were compared with 18 photoemission values from three groups, mostly of simple oxides on GaN. A change of insulator within one group's values was 0.63 eV off, against 1.03 eV for predicting no change, but among the metal oxides alone it was hardly better than predicting no change. Barriers for electrons failed the same check (1.6 eV off, no better than no change), and oxynitrides, the interface's own dipole and the other properties are unchecked.", "properties": {"barrier for holes": {"bar": "missed, with an error in a change of 0.63 eV, where 0.5 was allowed and predicting no change gives 1.03", "least_change_taken_as_resolved": "0.65 eV"}}, "failed": {"barrier for electrons": "an error in a change of 1.63 eV, against a bar of 0.50 and 1.60 for predicting no change"}}, "known_limit": "Against 12 measured cases on GaN and SiC, ten of this method's conduction edges were within about 0.8 eV, as often high as low. MgO's was about 3 eV too low, and that of an oxide of Al and Ti 1.5 eV too high. So a change in the barrier for electrons between insulators was no better than predicting none.", "caveats": ["By our own rule, a cell is partly crystallised if its cations' strongest Bragg peak is over half a perfect crystal's. Glassy ones have 0.15 to 0.4 of it, and some lie between.", "The hybrid's gaps of these glasses can miss those of real films by about 2 eV either way. Silica's is 9.9 eV against a measured 8.9 (Afanas'ev and Stesmans, 2000), and MgO's barriers on GaN are 2.3 eV for holes and 0.1 for electrons, against a measured 1.2 and 2.8 (Supardan and colleagues, 2019)."], "quench_ps": 15.0, "partly_crystallised": false, "density_g_cm3": 4.744, "optical_permittivity_zz": 3.147, "gap_ev": {"r2scan": 2.936, "hse06": 4.039, "dielectric_dependent_pbe0": 5.429, "dielectric_dependent_pbe0_with_vibrations": 5.318}, "cations": {"Ba": {"anions_around": 6.1, "median_bond_angstrom": 2.756}, "Ga": {"anions_around": 4.175, "median_bond_angstrom": 1.858}}, "largest_force_left_ev_angstrom": 0.037, "structure_from_learned_potential": {"lattice_angstrom": [[12.256, 0.0, 0.0], [0.0, 12.256, 0.0], [0.0, 0.0, 12.256]], "sites_fractional": [["O", 0.6996, 0.8625, 0.2889], ["Ba", 0.9883, 0.6965, 0.963], ["O", 0.759, 0.6342, 0.6488], ["O", 0.0865, 0.8841, 0.2029], ["Ga", 0.7973, 0.3569, 0.856], ["O", 0.1338, 0.1315, 0.6386], ["Ga", 0.1899, 0.2318, 0.7369], ["Ga", 0.9804, 0.6648, 0.3982], ["O", 0.5355, 0.9951, 0.1837], ["Ba", 0.4648, 0.2588, 0.5551], ["O", 0.6831, 0.3054, 0.255], ["O", 0.9882, 0.627, 0.546], ["O", 0.5537, 0.5963, 0.0259], ["Ga", 0.777, 0.7259, 0.288], ["O", 0.5276, 0.4534, 0.4856], ["O", 0.017, 0.5275, 0.3336], ["O", 0.7871, 0.1002, 0.2276], ["O", 0.1262, 0.5164, 0.8771], ["Ga", 0.1995, 0.4082, 0.5912], ["Ga", 0.7624, 0.7159, 0.7776], ["O", 0.204, 0.3879, 0.2474], ["O", 0.9233, 0.4147, 0.9269], ["O", 0.5053, 0.2399, 0.7555], ["O", 0.3406, 0.5689, 0.8353], ["O", 0.8346, 0.2137, 0.8371], ["Ga", 0.8211, 0.2471, 0.2543], ["Ga", 0.5296, 0.6003, 0.5009], ["Ga", 0.0021, 0.4444, 0.7994], ["Ba", 0.9228, 0.2402, 0.6065], ["Ba", 0.4622, 0.3892, 0.8883], ["O", 0.6727, 0.0474, 0.4466], ["Ga", 0.4149, 0.4672, 0.3819], ["O", 0.8568, 0.4084, 0.7266], ["Ba", 0.6128, 0.1602, 0.0999], ["Ga", 0.7357, 0.7294, 0.5336], ["O", 0.5297, 0.5233, 0.266], ["O", 0.0956, 0.3576, 0.4836], ["Ga", 0.1732, 0.914, 0.0795], ["O", 0.6111, 0.7116, 0.4583], ["Ga", 0.7548, 0.0008, 0.3331], ["O", 0.2842, 0.8574, 0.1732], ["O", 0.1085, 0.2992, 0.0011], ["O", 0.2995, 0.4071, 0.4664], ["Ga", 0.3152, 0.6448, 0.5479], ["O", 0.8259, 0.687, 0.4234], ["Ga", 0.3521, 0.3461, 0.1501], ["O", 0.3161, 0.2087, 0.1], ["Ga", 0.1607, 0.8378, 0.4964], ["O", 0.8636, 0.4358, 0.5136], ["Ga", 0.9406, 0.8749, 0.2211], ["Ga", 0.9653, 0.4084, 0.4127], ["O", 0.2456, 0.1804, 0.4019], ["O", 0.0526, 0.4858, 0.0948], ["O", 0.8753, 0.8921, 0.0904], ["O", 0.7756, 0.6539, 0.9135], ["Ga", 0.5407, 0.8727, 0.2688], ["Ga", 0.6608, 0.9764, 0.5737], ["O", 0.7257, 0.655, 0.1726], ["O", 0.2921, 0.3163, 0.6675], ["O", 0.9319, 0.7294, 0.2592], ["O", 0.8842, 0.2657, 0.1159], ["O", 0.2935, 0.7997, 0.5525], ["Ga", 0.9737, 0.3608, 0.0562], ["Ga", 0.2075, 0.1806, 0.003], ["O", 0.5003, 0.343, 0.0968], ["O", 0.2292, 0.1563, 0.8577], ["O", 0.5123, 0.7596, 0.1748], ["Ga", 0.8752, 0.9194, 0.6934], ["Ga", 0.2079, 0.3215, 0.3815], ["O", 0.3054, 0.4527, 0.0496], ["Ga", 0.7553, 0.0915, 0.8119], ["Ga", 0.018, 0.7104, 0.6698], ["Ga", 0.5803, 0.6265, 0.1713], ["O", 0.425, 0.7759, 0.8191], ["O", 0.6835, 0.4071, 0.9316], ["O", 0.6614, 0.8241, 0.8054], ["O", 0.1414, 0.0574, 0.0571], ["Ga", 0.4124, 0.905, 0.5177], ["O", 0.7642, 0.8661, 0.5926], ["O", 0.3411, 0.0296, 0.5596], ["Ba", 0.3521, 0.6908, 0.0366], ["Ga", 0.1822, 0.772, 0.2495], ["O", 0.4217, 0.3413, 0.2926], ["Ga", 0.4598, 0.6383, 0.7735], ["Ga", 0.5265, 0.8688, 0.7607], ["O", 0.4523, 0.9906, 0.8052], ["O", 0.1678, 0.8271, 0.963], ["O", 0.1911, 0.6397, 0.1838], ["Ga", 0.1698, 0.4407, 0.9991], ["O", 0.8597, 0.9879, 0.8247], ["O", 0.5814, 0.563, 0.8004], ["O", 0.1299, 0.98, 0.4478], ["O", 0.923, 0.2781, 0.3561], ["O", 0.6634, 0.0738, 0.6898], ["O", 0.217, 0.557, 0.6245], ["O", 0.1449, 0.7293, 0.7507], ["O", 0.9046, 0.7831, 0.7519], ["Ga", 0.8742, 0.5317, 0.6255], ["Ba", 0.9313, 0.0786, 0.0143], ["Ba", 0.3386, 0.0516, 0.253], ["Ga", 0.2093, 0.5976, 0.7754], ["O", 0.4382, 0.8991, 0.3747], ["O", 0.9094, 0.0286, 0.5936], ["O", 0.9688, 0.5805, 0.7443], ["O", 0.4463, 0.641, 0.6236], ["O", 0.0341, 0.8438, 0.5784], ["O", 0.1285, 0.7391, 0.3883], ["O", 0.0883, 0.3519, 0.7159], ["Ga", 0.1234, 0.5151, 0.227], ["Ba", 0.6772, 0.8415, 0.0294], ["O", 0.902, 0.9455, 0.3561], ["O", 0.5337, 0.8944, 0.6069], ["Ba", 0.2472, 0.9282, 0.7884], ["Ga", 0.5402, 0.1069, 0.7949], ["Ga", 0.9794, 0.9613, 0.4838], ["Ga", 0.2119, 0.0932, 0.5187], ["Ga", 0.6602, 0.5562, 0.9288], ["Ga", 0.5642, 0.383, 0.2268], ["O", 0.3838, 0.614, 0.4188], ["O", 0.6419, 0.0829, 0.9094]]}, "structure_after_r2scan": {"lattice_angstrom": [[12.288, 0.204, 0.091], [0.204, 12.346, 0.116], [0.091, 0.116, 12.192]], "sites_fractional": [["O", 0.6989, 0.8649, 0.2903], ["Ba", 0.9883, 0.6993, 0.9614], ["O", 0.76, 0.6373, 0.6507], ["O", 0.0823, 0.8829, 0.1994], ["Ga", 0.8012, 0.3578, 0.8574], ["O", 0.1276, 0.1339, 0.6375], ["Ga", 0.1889, 0.228, 0.7349], ["Ga", 0.9804, 0.6658, 0.3978], ["O", 0.532, 0.9947, 0.1811], ["Ba", 0.4712, 0.2589, 0.5606], ["O", 0.6881, 0.3102, 0.2478], ["O", 0.9895, 0.6288, 0.5467], ["O", 0.5565, 0.5982, 0.0305], ["Ga", 0.7779, 0.7276, 0.2879], ["O", 0.5285, 0.4511, 0.4867], ["O", 0.0187, 0.5288, 0.334], ["O", 0.785, 0.1031, 0.2327], ["O", 0.1272, 0.5149, 0.8759], ["Ga", 0.1991, 0.406, 0.5907], ["Ga", 0.7625, 0.7184, 0.7783], ["O", 0.2075, 0.3847, 0.2463], ["O", 0.9275, 0.4061, 0.9276], ["O", 0.5027, 0.2391, 0.765], ["O", 0.3412, 0.5723, 0.8364], ["O", 0.829, 0.2134, 0.8341], ["Ga", 0.8247, 0.2466, 0.2541], ["Ga", 0.5292, 0.5975, 0.4986], ["Ga", 0.0043, 0.4458, 0.8006], ["Ba", 0.9256, 0.2414, 0.6087], ["Ba", 0.4709, 0.395, 0.8902], ["O", 0.6622, 0.0474, 0.4461], ["Ga", 0.4171, 0.4658, 0.3817], ["O", 0.861, 0.411, 0.7279], ["Ba", 0.614, 0.1593, 0.1045], ["Ga", 0.732, 0.7308, 0.5334], ["O", 0.5304, 0.5238, 0.2652], ["O", 0.0983, 0.3563, 0.4818], ["Ga", 0.1729, 0.9131, 0.0779], ["O", 0.6089, 0.7093, 0.4592], ["Ga", 0.7513, 0.0007, 0.3358], ["O", 0.2819, 0.8509, 0.1716], ["O", 0.1175, 0.3001, 0.002], ["O", 0.3012, 0.4059, 0.4649], ["Ga", 0.3132, 0.6414, 0.5465], ["O", 0.8259, 0.6884, 0.4243], ["Ga", 0.3544, 0.345, 0.1498], ["O", 0.3239, 0.2098, 0.0952], ["Ga", 0.1587, 0.838, 0.4943], ["O", 0.8678, 0.4404, 0.5149], ["Ga", 0.9366, 0.8767, 0.2181], ["Ga", 0.9673, 0.4086, 0.4112], ["O", 0.2526, 0.1773, 0.4041], ["O", 0.0534, 0.4828, 0.0954], ["O", 0.8722, 0.8991, 0.0874], ["O", 0.7763, 0.6556, 0.915], ["Ga", 0.5403, 0.8742, 0.2706], ["Ga", 0.654, 0.9768, 0.5755], ["O", 0.7285, 0.6558, 0.1754], ["O", 0.2915, 0.3061, 0.6616], ["O", 0.9316, 0.7315, 0.2567], ["O", 0.8955, 0.2588, 0.1172], ["O", 0.2908, 0.7944, 0.5486], ["Ga", 0.9809, 0.3571, 0.0588], ["Ga", 0.2142, 0.1789, 0.0026], ["O", 0.5027, 0.3434, 0.0946], ["O", 0.2205, 0.1475, 0.8565], ["O", 0.515, 0.7628, 0.178], ["Ga", 0.8717, 0.9201, 0.6872], ["Ga", 0.2143, 0.3192, 0.3829], ["O", 0.307, 0.4539, 0.0494], ["Ga", 0.753, 0.0924, 0.8098], ["Ga", 0.0162, 0.7105, 0.6696], ["Ga", 0.5842, 0.6297, 0.1747], ["O", 0.4213, 0.778, 0.8158], ["O", 0.6872, 0.412, 0.9331], ["O", 0.6605, 0.8273, 0.8078], ["O", 0.1516, 0.0597, 0.0669], ["Ga", 0.4083, 0.8996, 0.5206], ["O", 0.7606, 0.8667, 0.5897], ["O", 0.3269, 0.0148, 0.5726], ["Ba", 0.355, 0.6873, 0.0379], ["Ga", 0.1779, 0.7686, 0.2469], ["O", 0.4262, 0.343, 0.2913], ["Ga", 0.4583, 0.6411, 0.7715], ["Ga", 0.5244, 0.8706, 0.7653], ["O", 0.4513, 0.9911, 0.8171], ["O", 0.1603, 0.8317, 0.9602], ["O", 0.1881, 0.6375, 0.1816], ["Ga", 0.1732, 0.4403, 0.9989], ["O", 0.8624, 0.9909, 0.8176], ["O", 0.5832, 0.5701, 0.8024], ["O", 0.1278, 0.9817, 0.4454], ["O", 0.9225, 0.2816, 0.3565], ["O", 0.6571, 0.0728, 0.6916], ["O", 0.2189, 0.5525, 0.6254], ["O", 0.142, 0.7276, 0.749], ["O", 0.9012, 0.7846, 0.7503], ["Ga", 0.8771, 0.5345, 0.6265], ["Ba", 0.9383, 0.0784, 0.0063], ["Ba", 0.3306, 0.0472, 0.2457], ["Ga", 0.2096, 0.5963, 0.7749], ["O", 0.4372, 0.9037, 0.3771], ["O", 0.9021, 0.0312, 0.5866], ["O", 0.9674, 0.5822, 0.7467], ["O", 0.4435, 0.6369, 0.622], ["O", 0.0306, 0.8452, 0.5765], ["O", 0.1252, 0.7404, 0.3879], ["O", 0.0912, 0.3534, 0.7155], ["Ga", 0.1245, 0.5129, 0.2257], ["Ba", 0.6755, 0.8494, 0.0295], ["O", 0.8991, 0.944, 0.355], ["O", 0.5292, 0.8954, 0.6104], ["Ba", 0.2457, 0.9274, 0.7832], ["Ga", 0.5373, 0.105, 0.8047], ["Ga", 0.9773, 0.963, 0.4796], ["Ga", 0.2082, 0.0905, 0.5189], ["Ga", 0.6628, 0.5606, 0.9301], ["Ga", 0.5662, 0.386, 0.2216], ["O", 0.3843, 0.6116, 0.4172], ["O", 0.6442, 0.0787, 0.9141]]}, "run_times": ["r²SCAN and HSE06 on the channel's crystal in our DFT code (8 atoms): 8 s on 16 vCPUs (Intel Xeon).", "melt, quench and vibrations of the glass with PET-MAD, 6 runs (120 atoms): 3,152 to 3,788 s each on 4 vCPUs (AMD EPYC).", "r²SCAN relaxation of the glass in our DFT code, 6 runs (120 atoms): 149 to 359 s each on 16 vCPUs (AMD EPYC, Intel Xeon).", "levels of the glass in our DFT code, once with HSE06 and twice with dielectric-dependent PBE0, 6 runs (120 atoms): 638 to 906 s each on 16 vCPUs (AMD EPYC, Intel Xeon).", "melt and quench of the insulator on the channel with PET-MAD, 10 runs (288 atoms): 1,156 to 4,419 s each on 16 vCPUs (AMD EPYC).", "r²SCAN relaxation of the stack in our DFT code, 10 runs (384 atoms): 206 to 822 s each on 16 vCPUs (Intel Xeon)."]}